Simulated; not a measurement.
{"title": "Selective deposition: Ru(chd)(CO)₃ [tricarbonyl(1,3-cyclohexadiene)ruthenium] on a layer of the inhibitor SiMe₃(NMe₂) [(dimethylamino)trimethylsilane] on bare Ru(0001)", "layer": {"each_molecule_binds_by": "SiMe₃(NMe₂) → SiC₅H₁₄N* + ½ H₂", "molecules_in_the_full_cell": 3, "molecules_per_nm2": 1.9, "note": "The layer is taken as given here, whether or not it would form and last at a process's temperature."}, "notation": "A star marks what is bound to the surface, and an inhibitor's group is written as its formula in square brackets.", "series": [{"series": "Selective deposition: Ru(chd)(CO)₃ [tricarbonyl(1,3-cyclohexadiene)ruthenium] on a layer of SiMe₃(NMe₂) [(dimethylamino)trimethylsilane] on each surface", "what_changes": "the surface"}, {"series": "Selective deposition: each precursor on a layer of SiMe₃(NMe₂) [(dimethylamino)trimethylsilane] on bare Ru(0001)", "what_changes": "the precursor"}, {"series": "Selective deposition: Ru(chd)(CO)₃ [tricarbonyl(1,3-cyclohexadiene)ruthenium] on a layer of each inhibitor on bare Ru(0001)", "what_changes": "the inhibitor"}], "method": {"slab": "The slab was cut from the bulk crystal, with 4 atomic layers. The lowest 2 are held at the bulk's places. Its pattern was then repeated in a wider cell. Learned potentials proposed the layer's packing. For this record DFT relaxed all but the 50 held atoms of the slab's 163 (Ru₁₀₀Si₃C₁₅H₄₂N₃), in a periodic cell of 13.49 by 13.49 Å at 120° (1.57 nm²) that is 30 Å high. Those atoms and that height are the full layer's.", "dft": "Plane-wave PAW DFT, with a cutoff of 540 eV (around which the plane waves fade out), a 2×2 mesh of k-points shifted from Γ by 0.5 and 0.5 of a step, Gaussian smearing of 0.2 eV and a dipole correction. Each gas is one molecule in a box, at the same cutoff. Structures were converged on r²SCAN+rVV10's own forces, to 0.05 eV/Å, or at worst 0.1, unless a doubt says otherwise, by our optimiser, in which a learned potential only chooses the next point. Each energy is then a single point with a search for lower electronic states, magnetic ones included. The values in optB88-vdW and rev-vdW-DF2 are such single points on r²SCAN+rVV10's structures, and not those methods' own minima or saddles. The values on a finer k-mesh are single points on the same structures.", "search": "The structures were proposed by the potential PET-MAD (PET-MAD-S 1.6, learned from r²SCAN without spin), with D3(BJ) added. For binding, the whole precursor was dropped on the layer from up to 32 starts, and the lowest were briefly annealed with the layer. A reaction's own start counts as bound too, unless the potential's way in to it has a hump that would hinder it. A lower start behind such a hump is noted, or listed as a reaction if it binds by over 1.8 eV. Each search's energies count from the lowest, in DFT, of a few forms of the layer alone, among them any lower one that it had itself made. These reactions were searched, unless a note says otherwise: the sort that is fastest on the clean face and up to two others, at the roomiest places that the layer leaves, and the likeliest of a few sorts of attack on the inhibitor. For each, the precursor was lowered into the layer from up to 32 starts, held with its bonds half made, and annealed. The lowest structures were climbed to saddles, or scanned along those bonds. Where the top was low, the precursor was also drawn back out by stages, to look for a higher point on its way in. DFT then converged the best path's top and its products, but didn't follow the path between them. A saddle has a negative curvature in DFT along the reacting bonds, and may have soft unstable motions besides. Where none was reached, the top is a structure that springs held, without the springs' energy, which can lie above or below the true saddle. Where the way in has a top too, the values are for the one whose free energy at 500 K is estimated to be higher, and each rate takes whichever is higher by its own method and temperature. A second learned potential also annealed some of the best structures, and its structure is used where DFT found that clearly lower. A lower pose or path, or another reaction altogether, may exist.", "states": "All of these are r²SCAN+rVV10's, unless a key names another method. An atom's number is its place in the cell, and a bonded neighbour is any atom within about 1.3 times the sum of the covalent radii, which at a saddle can be a mere contact. Energies count from the surface before the step, with any arriving gas far away. The dipole is the whole cell's, and is positive where its positive end is on top. The room above a site is the mean distance to the inhibitors' nearest heavy atom from points 1.5, 3 and 4.5 Å above it, each counted up to 6 Å. Positions are those of the precursor and the atoms that hold it, with the vacuum along +z.", "rates": "Rates are by transition-state theory, from each named method's energies on r²SCAN+rVV10's structures, with a value for each temperature. The spread is the range of the methods' logarithms. rev-vdW-DF2 and optB88-vdW are close kin, so their agreement shows little. Gases are ideal, with their translation, rigid rotation, symmetry number and spin. Estimated vibrations come from a rule of ours, which turns a gas's rigid motions into soft vibrations and is fitted to calculated ones, so their prefactors are only typical ones. On 919 calculated states, most of them outside that fit, it misses the free energy's thermal part by 12% on average (about 13-fold in a rate at 280 °C), and by far more with bulky ligands, so it's shifted to match a like calculated state where there is one. For a bulky precursor that is bonded or reacting on an insulator's layer, that shift instead comes from fits of ours to how tightly its structure is held, made on about 4,000 calculated states. With each face left out in turn, they miss those states' thermal part by 5% on average (about threefold in a rate at 250 °C). They're less sure in the most crowded states, and at a top that is no saddle. On a conductor's layer the same fits are used, and are less sure, since they were made on insulators. They're corrected there by half of their mean miss on the clean face, for that precursor or else for others. Every site is taken to cover 0.2 nm², to match the calculated one, to ignore its neighbours and to trap each molecule that strikes it while it's empty. Desorption follows from that by detailed balance. “At once” marks a constant over kT/h, about 10¹³ s⁻¹, where this theory fails and no spread is given. A reaction's rate is how fast an unreacted site is converted for good, if that were its only reaction. A product can fall back until its by-product leaves, or until a further step uses it up, which is assumed to take a second. Only the time that a site spends unreacted is counted, unless a reaction's note says otherwise, so a rate can exceed that step's. A reaction with no barrier, whose product lies below the bound molecule, is taken straight from the gas, with no wait as that molecule, so its rate is an upper limit. An H atom that splits off an arriving molecule on a metal is assumed not to return. The rate includes the wait for a molecule, so it can't exceed the collisions, and methods that all reach that limit may still differ on the barrier. Tunnelling, other conformers and a weakly bound molecule's free gliding are left out, so the spread isn't the whole error. These are single steps on an ideal face, and not rates of growth. An unbonded top on the way in has a loose molecule's estimate, plus 0.14 eV at 500 K, which is the mean excess of six such tops' own vibrations on oxides."}, "known_errors": ["This method's transition states missed our check against measurements: r²SCAN+rVV10 put 18 of 19, mostly of small molecules on silicon and metals, lower against the gas than experiments do, and was off by 0.38 eV on average (76% of their mean size, or 3.7 decades in a rate at 250 °C), and rev-vdW-DF2 by 0.30 eV (59%). A second check judged r²SCAN+rVV10's mean errors by pass marks that we fixed beforehand. Its measurements are mostly of small molecules, and its desorptions mostly of weakly bound ones, near 200 K. The 55 free-energy barriers to desorption from metals were 22% off, mostly too high, which passes, but is no better than guessing one value for all (rev-vdW-DF2 was 30% off, mostly too low, and misses). Without Au and Ag r²SCAN+rVV10's error is 32%, which would miss. The 31 on bare oxides and graphite were 18% off, which passes (rev-vdW-DF2 was 29% off, and misses). The 20 prefactors of desorption were 1.5 decades off, mostly too high, which only just passes, but is no better than guessing one value for all. The 16 free-energy barriers to a first reaction on metals were 26% off, mostly too low, which misses (rev-vdW-DF2 was 26% off, mostly too low, and misses). The 14 free-energy barriers to a layer's decomposition on metals were 51% off, mostly too high, which misses, and is no better than guessing one value for all (rev-vdW-DF2 was 50% off, and misses). The worst was four times too high, in a perfect layer that left its fragments no free site, and 3 more layers gave no value. The 10 chances that a precursor reacts at a collision were 4.2 decades off, too high in 8, which misses, and is no better than guessing one value for all (rev-vdW-DF2 was 4.0 decades off, too high in 8, and misses). About half of those references are our estimates from the dose that saturates a face, whereas the calculation is for its best site. The 12 chances that H₂ or CH₄ reacts at a collision with a metal were 1.6 decades off, too high in 12, which passes (rev-vdW-DF2 was 1.0 decades off, too high in 10, and passes). The 43 full layers' densities were 27% off, which misses. On metals the outcome was right for 42 of 43 molecules that react on heating, and 18 of 27 that leave whole, which misses. Another 5 of its slowest cases hadn't ended. No rate was checked for a precursor of Mo, Ru or Hf, on a native oxide, or for any precursor on a layer.", "The layer is one packing in a small periodic cell, on an ideal slab, and a missing molecule repeats in every cell. A real layer has a range of gaps, and boundaries and dirt, and can spread aside to make room. A co-reactant can also change it, as by hydrolysing a silane's remaining ligands. So these numbers don't say whether a real film grows. No barrier in a layer has been checked against a measurement.", "Forty cases on layers were searched again, from another seed and with twice the effort. In r²SCAN+rVV10, 76 bound states moved by 0.06 eV on average (5% of the binding), and three were lower by 0.2 to 0.9 eV. 126 reactions' tops moved by 0.15 eV (13% of their mean distance from the gas's level): 12 were lower by 0.2 to 1.3 eV, and 14 higher by 0.2 to 1.0. So the fastest rate at 250 °C moved over a hundredfold on 17 of 75 faces. Both searches share their potentials and their rules for sites, and can miss the same path.", "Outside the rates, energies are electronic ones, extrapolated to no smearing, with no zero-point, thermal or entropy terms and no spin–orbit coupling. They hold for this slab and coverage, and the slab's size wasn't varied for this case.", "These are calculated steps on ideal slabs, and no forecast of whether or where a film grows, even where the methods agree. A rule that we built on such steps called 22 of 50 published cases of selective deposition rightly (44%), where always saying “no selectivity” gets 25."], "on_the_layer_with_one_molecule_missing": {"the_layer_alone": {"room_above_the_roomiest_site_Å": 5.8, "work_function_eV": 3.49, "dipole_e_Å": 1.47}, "binding": {"doubts": ["Some of these results are doubtful; see the notes after them."], "value": {"quantity": "adsorption energy of the whole precursor, which is negative where it binds", "eV": {"optB88-vdW": -3.37, "rev-vdW-DF2": -3.35, "r²SCAN+rVV10 on a finer k-mesh": -4.0}}, "held_by": "bonding of its C to the face's Ru, bonding of its Ru to the face's Ru and bonding of its O to the face's Ru", "shortest_distances_Å": {"its C to the face's Ru": 1.92}, "height_of_its_Ru_above_the_undisturbed_layer's_highest_heavy_atom_Å": -2.2, "bader_charge_of_the_bound_molecule_e": -1.5, "notes_on_the_results": {"doubts": ["The search moved inhibitors by up to 1.6 Å across the face, and the energies include that. No barrier to those moves was calculated, so the layer may block more than this shows."]}}, "reactions": [{"sort": "scission of its Ru–CO bond", "equation": "Ru(chd)(CO)₃ → Ru(chd)(CO)₂* + CO*"}, {"sort": "the reaction of a pose as DFT relaxed it", "equation": "Ru(chd)(CO)₃ → its products* (Ru–C parted)", "outcome": "A pose that the learned potential had reached from the gas, with springs keeping the precursor whole, reacted as DFT relaxed it. No barrier before that pose was searched for.", "values": [{"quantity": "reaction energy with all the products on the surface, from the layer and the gas apart", "eV": {"r²SCAN+rVV10": -4.51, "optB88-vdW": -3.91, "rev-vdW-DF2": -3.88, "r²SCAN+rVV10 on a finer k-mesh": -4.49}, "agreement": "The slab's 3 methods with dispersion agree on the sign, and span 0.63 eV, or 14% of r²SCAN+rVV10's value."}], "states": [{"state": "the products on the surface", "energy_eV": -4.51, "height_of_its_Ru_above_the_undisturbed_layer's_highest_heavy_atom_Å": -2.5, "bonded_neighbours_Å": {"Ru143": "C158 2.01, C160 2.03, C147 2.16, C146 2.21, C148 2.23, C149 2.33, Ru87 2.53, Ru91 2.63, Ru86 2.99, Ru92 3.05"}, "bader_charges_e": {"Ru143": 0.59}, "work_function_eV": 3.62, "dipole_e_Å": 1.33}]}], "not_searched": ["No further reaction was searched, since in the learned potential the precursor reacts freely with the face itself."], "note_on_the_rates": "The bound precursor hardly leaves at these temperatures, so its metal is taken up however slowly it then reacts.", "rates": {"celsius": [150, 250, 350], "gas_pressure_Pa": 10, "the_whole_molecule": {"vibrations": "estimated", "entropy_of_adsorption_J_per_mol_K_at_250_C_and_1_bar": -242, "desorption": {"log10_prefactor_per_second_at_250_C": 20.6, "arrhenius_activation_energy_eV_at_250_C": {"r²SCAN+rVV10": 3.92, "rev-vdW-DF2": 3.26, "optB88-vdW": 3.28}, "log10_rate_constant_per_second": {"rev-vdW-DF2": [-18.3, -10.8, -5.8], "optB88-vdW": [-18.5, -11.0, -5.9]}}, "log10_share_of_sites_taken_if_it_did_not_react": {"r²SCAN+rVV10": [0.0, 0.0, 0.0], "rev-vdW-DF2": [0.0, 0.0, 0.0], "optB88-vdW": [0.0, 0.0, 0.0], "spread": [0.0, 0.0, 0.0]}}, "reactions": [{"equation": "Ru(chd)(CO)₃ → Ru(chd)(CO)₂* + CO*"}, {"equation": "Ru(chd)(CO)₃ → its products* (Ru–C parted)", "note": "No barrier was found on the path to its product, so its rate is an upper limit.", "vibrations": "estimated", "log10_chance_that_a_colliding_molecule_reacts_before_it_leaves": {"r²SCAN+rVV10": [0.0, 0.0, 0.0], "rev-vdW-DF2": [0.0, 0.0, 0.0], "optB88-vdW": [0.0, 0.0, 0.0], "spread": [0.0, 0.0, 0.0]}}]}}, "run_times": ["annealing of the layer with the learned potential PET-MAD and D3(BJ), 2 runs (142 to 163 atoms): 579 to 764 s each on 16 vCPUs (Intel Xeon).", "search for the precursor's poses on the layer with the learned potential PET-MAD and D3(BJ), 2 runs (163 to 184 atoms): 723 to 1,052 s each on 16 vCPUs (AMD EPYC, Intel Xeon).", "search for the precursor's reaction in the layer with the learned potential PET-MAD and D3(BJ), 3 runs (163 to 184 atoms): 1,863 to 4,248 s each on 16 vCPUs (AMD EPYC, Intel Xeon).", "r²SCAN+rVV10 relaxation of a molecule in the DFT code, with the learned potential PET-MAD choosing the steps (21 atoms): 39 s on 8 vCPUs (AMD EPYC).", "r²SCAN+rVV10 single point of a molecule in the DFT code, with a search for lower electronic states, 2 runs (21 atoms): 40 to 106 s each on 8 vCPUs (AMD EPYC, Intel Xeon).", "r²SCAN+rVV10 relaxation, with the learned potential PET-MAD choosing the steps, 20 runs (142 to 184 atoms): 132 to 2,001 s each on 16 vCPUs (AMD EPYC, Intel Xeon).", "anneals by molecular dynamics, and relaxations with a learned potential, and not DFT, 6 runs (163 to 184 atoms): 74 to 215 s each on one shared H100.", "r²SCAN+rVV10 single point, with a search for lower electronic states, 16 runs (142 to 184 atoms): 1,675 to 8,052 s each on 16 vCPUs (AMD EPYC, Intel Xeon).", "r²SCAN+rVV10 held relaxation, with the learned potential PET-MAD choosing the steps, 2 runs (184 atoms): 300 to 851 s each on 16 vCPUs (AMD EPYC, Intel Xeon).", "r²SCAN+rVV10 search for a saddle in the DFT code, with the learned potential PET-MAD choosing the steps, 6 runs (163 to 184 atoms): 375 to 1,971 s each on 16 vCPUs (AMD EPYC, Intel Xeon).", "rev-vdW-DF2 single point, with a search for lower electronic states, 14 runs (142 to 184 atoms): 713 to 3,839 s each on 16 vCPUs (AMD EPYC, Intel Xeon).", "optB88-vdW single point, with a search for lower electronic states, 14 runs (142 to 184 atoms): 685 to 2,331 s each on 16 vCPUs (AMD EPYC, Intel Xeon).", "r²SCAN+rVV10 single point, with a search for lower electronic states, 9 runs (163 to 184 atoms): 2,568 to 9,059 s each on 60 vCPUs (AMD EPYC, Intel Xeon).", "rev-vdW-DF2 single point of a molecule in the DFT code, with a search for lower electronic states (21 atoms): 34 s on 8 vCPUs (AMD EPYC).", "optB88-vdW single point of a molecule in the DFT code, with a search for lower electronic states (21 atoms): 30 s on 8 vCPUs (AMD EPYC).", "r²SCAN+rVV10 single point, with a search for lower electronic states, 5 runs (142 to 163 atoms): 1,368 to 3,406 s each on 32 vCPUs (AMD EPYC, Intel Xeon)."]}